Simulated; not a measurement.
{"formula": "Tl4Y3UTe8", "space_group": "R-3m", "property": "orbital make-up of the electronic states", "method": {"name": "r²SCAN+rVV10, with Löwdin's projections of the states", "program": "our DFT code", "known_error": "In our tests on 61 crystals, our DFT code and VASP agreed within 0.05 eV on a centre and 1 point on a share nine times in ten, but another choice of orbitals often changes a share by 10 to 60% of itself, and typically moves a centre by 0.1 eV, or by 0.3 for an early metal's d and 0.7 for a metal's p."}, "notes": ["Our DFT code projects the states on free atoms' orbitals, made orthogonal by Löwdin's method, and our own script averages over energy, so counts and shares are approximate.", "A shell's centre is the mean energy of the middle 80% of its filled states, over all its element's atoms, and its marks are the means around their 10% and 90% points. Its count includes its share of the bonds, so a formally empty shell has one too.", "Energies are from the valence-band top, and states are counted down to −12 eV, or −17 for Tl 6s, Tl 6p, Y 4d, U 6d, Te 5s and Te 5p. A shell may have gaps between its marks, so its centre is a mean and needn't be a level. Weight in a distant band can pull a mark far out, and the centre too.", "In reality the 5f states of U are much changed by spin–orbit coupling and by correlation, which are left out, so their figures are only a rough guide.", "The shares of the highest filled and the lowest empty state are means over any states that are degenerate with them. Those within 0.3 eV can differ, since a flatter band nearby can outweigh that state.", "The rest of the states lies in shells that aren't named, such as most elements' outer s, or in no orbital, as between the atoms. Most metals' empty p shells aren't projected on, so their neighbours' counts and shares take in part of that weight.", "The d shells of Y and U are wide enough to take in part of the neighbours' states, so their weight in the filled states can be too high.", "These states are calculated without spin–orbit coupling, which would split Te 5p and Tl 6p.", "The remaining notes are on the crystal's structure and ground state.", "A partly filled 5f shell has several states in r²SCAN, and a calculation can end in one that is up to 0.1 eV per atom above the lowest, with another gap and another ranking of the magnetic orders.", "The ground state's moments on uranium are the spins alone, without the orbital moments that spin–orbit coupling brings. The real moments on uranium, and their order, may be quite different, or they may vanish.", "With moments on an open 5f shell, the gap in r²SCAN+rVV10 was typically one to two thirds of HSE06's in our tests, both without spin–orbit coupling, which may narrow them.", "With spin–orbit coupling a gap in r²SCAN+rVV10 is usually too narrow, so it needn't be nearer the real one than the gap without.", "r²SCAN+rVV10 can choose the wrong magnetic order, or give one to a crystal that really has none."], "caution": "The crystal's structure or ground state is in some doubt; see the notes after the results.", "values": {"filled_shells": {"Tl 6s": {"electrons_per_atom": 1.9, "centre_eV": -5.55, "lower_mark_eV": -6.7, "upper_mark_eV": -1.9}, "Tl 6p": {"electrons_per_atom": 1.0, "centre_eV": null, "lower_mark_eV": null, "upper_mark_eV": -2.3}, "Y 4d": {"electrons_per_atom": 1.8, "centre_eV": null, "lower_mark_eV": null, "upper_mark_eV": -1.9}, "U 6d": {"electrons_per_atom": 2.1, "centre_eV": null, "lower_mark_eV": null, "upper_mark_eV": -2.0}, "U 5f": {"electrons_per_atom": 3.2, "centre_eV": -0.11, "lower_mark_eV": -1.4, "upper_mark_eV": 0.0}, "Te 5s": {"electrons_per_atom": 1.7, "centre_eV": -11.35, "lower_mark_eV": -12.1, "upper_mark_eV": -10.1}, "Te 5p": {"electrons_per_atom": 4.5, "centre_eV": -2.85, "lower_mark_eV": -4.6, "upper_mark_eV": -1.7}}, "shares_within_0.3_eV_of_the_valence_band_top_percent": {"U 5f": 93, "Te 5p": 3, "Y 4d": 2, "Tl 6p": 1, "the rest": 1}, "shares_within_0.3_eV_of_the_conduction_band_bottom_percent": {"Y 4d": 59, "U 6d": 18, "Te 5p": 9, "U 5f": 3, "Tl 6p": 2, "Te 5s": 1, "the rest": 9}, "shares_of_the_highest_filled_state_percent": {"U 5f": 93, "Te 5p": 6, "Tl 6p": 1}, "shares_of_the_lowest_empty_state_percent": {"Y 4d": 60, "U 6d": 20, "Te 5p": 9, "Te 5s": 1, "the rest": 9}}, "structure": {"cell": {"a": 8.883, "c": 24.3}, "sites": [["Tl", "3a", 0, 0, 0], ["Tl", "9e", 0.5, 0, 0], ["Y", "9d", 0.5, 0, 0.5], ["U", "3b", 0, 0, 0.5], ["Te", "6c", 0, 0, 0.2383], ["Te", "18h", 0.1636, 0.8364, 0.0939]], "relaxed_in": "r²SCAN+rVV10", "starting_structure": "a calculated one from the Alexandria database"}, "ground_state": {"method": "r²SCAN+rVV10", "program": "our DFT code", "energy_above_hull_meV_per_atom": 3, "magnetic_order": "antiferromagnetic"}, "notes_on_the_results": {"notes": ["Part of Tl 6p lies far down, among the s bands, which pull its lower mark down to −11.4 eV, and can pull its centre too, which comes out at −4.78 eV, so neither is given as a value.", "Part of Y 4d lies far down, among the s bands, which pull its lower mark down to −9.6 eV, and can pull its centre too, which comes out at −3.34 eV, so neither is given as a value.", "Part of U 6d lies far down, among the s bands, which pull its lower mark down to −11.1 eV, and can pull its centre too, which comes out at −3.90 eV, so neither is given as a value.", "The remaining notes are on the crystal's structure and ground state.", "The ground state's band edges weren't searched for again with spin–orbit coupling, so its gap with that may be too wide."]}, "run_times": {"this_property": ["Our DFT code, r²SCAN+rVV10 single point with density of states (32 atoms, 4×4×4 k-mesh, 8×8×8 k-mesh for the density of states, spin-polarised): 13 min on 32 vCPUs (Intel Xeon)."]}}